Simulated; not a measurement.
{"formula": "Ti3Ir2Zn", "space_group": "P-3m1", "property": "Bader charges", "method": {"name": "r²SCAN, with Bader's analysis of the density", "program": "our DFT code", "known_error": "In our tests on over 100 crystals, our DFT code's and VASP's mean charges of an element differed by 0.01 e in the median, and by about 0.3 e at most, in perchlorates, where our DFT code's match a calculation with all the electrons."}, "notes": ["Sites are numbered by element in the order of the structure's list, and are given only where an element's atoms differ by 0.05 e or more.", "A Bader charge is not an oxidation state: in a salt it's usually smaller, and in an alloy it also counts how the atoms share the space.", "Our own script averages the atoms' charges, and gives any maximum of the density on a bond between two like atoms of a non-metal or metalloid to those atoms.", "Electrons between the atoms, as in an electride, count as an atom's unless the density has a maximum there.", "The values leave out spin–orbit coupling."], "values": {"mean_charges_e": {"Ti": 1.45, "Ir": -2.07, "Zn": -0.23}, "charges_of_unlike_sites_e": {"Ti1": 1.42, "Ti2": 1.47}, "mean_basin_volumes_Å3": {"Ti": 9.6, "Ir": 24.1, "Zn": 13.8}}, "structure": {"cell": {"a": 4.368, "c": 5.5}, "sites": [["Ti", "1a", 0, 0, 0], ["Ti", "2d", "1/3", "2/3", 0.3214], ["Ir", "2d", "1/3", "2/3", 0.7917], ["Zn", "1b", 0, 0, 0.5]], "relaxed_in": "r²SCAN", "starting_structure": "a calculated one from the Alexandria database"}, "ground_state": {"method": "r²SCAN", "program": "our DFT code", "energy_above_hull_meV_per_atom": 48, "magnetic_order": "none"}, "run_times": {"this_property": ["Our DFT code, r²SCAN single point with Bader charges (6 atoms, 972 k-points): 23 s on 4 vCPUs (Intel Xeon)."]}}